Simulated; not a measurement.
{"formula": "Ge5Te6", "space_group": "C2/m", "property": "relaxed structure and formation energy", "method": {"name": "r²SCAN+rVV10", "program": "dft"}, "notes": ["A learned potential took the relaxation's first steps, and DFT finished it. No distortion of lower symmetry was looked for, except any that an order of spins or orbitals brings, so the crystal may be unstable against one.", "The values with spin–orbit coupling rest on a further run, with no atom moved. All the others leave it out.", "The hull is built from a list of measured and predicted phases of these elements, in the same method. Most of those were relaxed by a learned potential and then loosely by DFT, which in a few left the potential's cell as it was.", "The states at the Fermi level are averaged over about 0.1 eV.", "A label such as Ge1 counts that element's sites, in the structure's order.", "The formation energy is relative to diamond Ge and trigonal Te.", "Our list of phases has no other structure of this formula, so none was compared."], "values": {"formation_energy_eV_per_atom": -0.01, "energy_above_hull_meV_per_atom": 53, "cohesive_energy_eV_per_atom": 3.22, "band_gap_eV": 0.0, "states_at_fermi_level_per_eV_per_atom": 0.54, "unenhanced_sommerfeld_coefficient_mJ_per_K2_per_mol_of_atoms": 1.27, "density_g_per_cm3": 6.34, "volume_Å3_per_atom": 26.89, "magnetic_order": "none", "formation_energy_with_spin_orbit_eV_per_atom": -0.007, "band_gap_with_spin_orbit_eV": 0.0, "states_at_fermi_level_with_spin_orbit_per_eV_per_atom": 0.5, "dimensions_of_bonding": 3, "is_polar": false, "nearest_neighbours_Å": {"Ge–Te": 2.81}, "neighbours": {"Ge1": "6 Te (2 at 2.91 and 4 at 2.93 Å) [GeTe₆ octahedron]", "Ge2": "6 Te (2 at 2.81, 2 at 2.92 and 2 at 3.05 Å) [GeTe₆ octahedron, angles 83 to 96°]", "Ge3": "6 Te (2 at 2.85, 2 at 2.91 and 2 at 2.98 Å) [GeTe₆ octahedron, angles 84 to 93°]", "Te1": "5 Ge (2 at 2.85, 1 at 2.91 and 2 at 3.05 Å)", "Te2": "5 Ge at 2.81 to 2.98 Å"}, "shortest_distances_of_other_pairs_Å": {"Ge–Ge": 3.92}, "lowest_mixture_of_other_formulas": [{"formula": "GeTe", "space_group": "R-3m", "share_of_atoms": 0.909, "formation_energy_eV_per_atom": -0.069, "structure_is_from": "Alexandria"}, {"formula": "Te", "share_of_atoms": 0.091}], "energy_above_that_mixture_meV_per_atom": 53}, "structure": {"cell": {"a": 7.098, "b": 12.471, "c": 7.109, "beta": 109.92}, "sites": [["Ge", "2a", 0, 0, 0], ["Ge", "4g", 0, 0.3165, 0], ["Ge", "4h", 0, 0.1579, 0.5], ["Te", "4i", 0.2521, 0, 0.7526], ["Te", "8j", 0.2445, 0.3352, 0.7449]], "relaxed_in": "r²SCAN+rVV10", "before_relaxation": {"source": "a calculated one from the Alexandria database", "space_group": "C2/m", "cell": {"a": 7.13, "b": 12.646, "c": 7.238, "beta": 109.26}, "sites": [["Ge", "2a", 0, 0, 0], ["Ge", "4g", 0, 0.3138, 0], ["Ge", "4h", 0, 0.1552, 0.5], ["Te", "4i", 0.2528, 0, 0.7522], ["Te", "8j", 0.2444, 0.336, 0.7462]]}}, "notes_on_the_results": {"notes": ["Through their 6 Te, Ge1 and Ge2 each share edges with 10 Ge, and corners with 4 Ge (Ge–Te–Ge 175 to 177°). Through its 6 Te, Ge3 shares edges with 9 Ge, and corners with 6 Ge (Ge–Te–Ge 175 to 177°).", "No lower state came from starting with parallel or opposed spins."], "on_the_method": {"known_error": "On compounds with a large volume per atom in our tests, it missed measured formation enthalpies by 0.06 eV per atom and volumes by 1.7% on average. Its competing phases and elements may have used any of our builds. Put on one zero, their energies agreed within 0.13 meV per atom in nine of ten, but about one magnetic run in fifty ended in another state."}}, "run_times": {"relaxation_and_ground_state": ["The learned potential PET-MAD, first guess at the structure, which DFT may not use (11 atoms): 12 s on 4 vCPUs (AMD EPYC).", "r²SCAN+rVV10 single point (11 atoms, 36 k-points, spin-polarised): 21 s on 4 vCPUs (AMD EPYC).", "r²SCAN+rVV10 single point, 9 runs (11 atoms): from 7 s (5×5×5 k-mesh, light settings) to 15 s (5×5×5 k-mesh, spin-polarised, light settings) on 16 vCPUs (AMD EPYC), summing to 1.7 min.", "r²SCAN+rVV10 relaxation, 2 runs (11 atoms): 20 s (288 k-points, 4 steps) and 28 s (135 k-points, 9 steps) on 16 vCPUs (AMD EPYC).", "r²SCAN+rVV10 single point with band energies (11 atoms, 180 k-points, bands at 222 k-points): 16 s on 16 vCPUs (AMD EPYC).", "r²SCAN+rVV10 single point with density of states (11 atoms, 4×4×4 k-mesh, 8×8×8 k-mesh for the density of states): 12 s on 16 vCPUs (AMD EPYC).", "r²SCAN+rVV10+SOC single point with density of states (11 atoms, 4×4×4 k-mesh, 8×8×8 k-mesh for the density of states): 39 s on 16 vCPUs (AMD EPYC).", "Together these used 60 vCPU-minutes."]}}